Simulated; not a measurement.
{"formula": "Nb2RhPd6", "space_group": "C2/m", "property": "Bader charges", "method": {"name": "r²SCAN, with Bader's analysis of the density", "program": "our DFT code", "known_error": "In our tests on over 100 crystals, our DFT code's and VASP's mean charges of an element differed by 0.01 e in the median, and by about 0.3 e at most, in perchlorates, where our DFT code's match a calculation with all the electrons."}, "notes": ["Sites are numbered by element in the order of the structure's list, and are given only where an element's atoms differ by 0.05 e or more.", "A Bader charge is not an oxidation state: in a salt it's usually smaller, and in an alloy it also counts how the atoms share the space.", "Our own script averages the atoms' charges, and gives any maximum of the density on a bond between two like atoms of a non-metal or metalloid to those atoms.", "Electrons between the atoms, as in an electride, count as an atom's unless the density has a maximum there."], "structure": {"cell": {"a": 11.984, "b": 3.851, "c": 6.267, "beta": 108.63}, "sites": [["Nb", "4i", 0.442, 0, 0.6866], ["Rh", "2a", 0, 0, 0], ["Pd", "4i", 0.1049, 0, 0.6627], ["Pd", "4i", 0.22, 0, 0.3361], ["Pd", "4i", 0.3346, 0, 0.9997]], "relaxed_in": "r²SCAN", "starting_structure": "a calculated one from the Alexandria database"}, "values": {"mean_charges_e": {"Nb": 1.46, "Rh": -0.51, "Pd": -0.4}, "charges_of_unlike_sites_e": {"Pd1": -0.5, "Pd2": -0.4, "Pd3": -0.3}, "mean_basin_volumes_Å3": {"Nb": 12.8, "Rh": 15.7, "Pd": 16.0}}, "ground_state": {"method": "r²SCAN", "program": "our DFT code", "energy_above_hull_meV_per_atom": 54, "magnetic_order": "none"}, "run_times": {"this_property": ["Our DFT code, r²SCAN single point with Bader charges (9 atoms, 800 k-points): 11 s on 16 vCPUs (AMD EPYC)."]}}